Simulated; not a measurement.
{"formula": "ZrO2", "space_group": "P2_1/c", "property": "a dopant's or impurity's charge states, levels and formation energy", "of": {"defect": "interstitial Ag"}, "series": ["Guests between the atoms in ZrO2 (P2_1/c)", "Ag between the atoms in different crystals"], "results": {"r²SCAN": {"method": {"name": "r²SCAN supercell at one k-point, searched from several starting structures in PBEsol, corrected for its size, and set against HSE06's band edges, with the energies of the states that are stable or nearly so from a larger supercell of 144 atoms", "program": "VASP 6.6.1 for the supercells and the alignment of the band edges, and our DFT code for the host's permittivities, gap in HSE06 and competing phases, with our own scripts for the search, the relaxations and the size correction", "known_error": "As it's run here, against 10 measured levels of interstitials (all in Si or Ge), this method was 0.08 eV off on average, or 7% of the gap (18% at worst), where guessing mid-gap is 27% off. Any that it didn't find in the gap (2) count as at its edge. That passed our mark. As it's run here, against 33 measured levels of 4d and 5d metals on a site (21 in Si or Ge), this method was 0.18 eV off on average, or 14% of the gap (35% at worst), and mostly too high, where guessing mid-gap is 26% off. Any that it didn't find in the gap (5) count as at its edge. That passed our mark. The tests of the method as it's run here weren't blind: the calculation, and our rules for which values count, were refined after results on those cases had been seen, though nothing was fitted to them. Formation energies were checked only for 8 interstitial 3d metals in Si, and were 0.43 eV (16%) from measured ones on average, and mostly too low.", "formation_energies": "They are VASP's, all lowered by 0.07 eV, which is our DFT code's difference from it on single points at a charge of +1, each with its own elements. That is because VASP's PAW files here are lighter."}, "values": {"host_band_gap_in_HSE06_eV": 5.21, "stable_charges": [3, 2, 1, -1], "further_charges_may_be_stable": true, "transition_levels": [{"charges": "+3/+2", "above_valence_band_eV": 1.39, "below_conduction_band_eV": 3.82}, {"charges": "+2/+1", "above_valence_band_eV": 1.68, "below_conduction_band_eV": 3.53}, {"charges": "+1/-1", "above_valence_band_eV": 4.47, "below_conduction_band_eV": 0.73}], "formation_energy_with_fermi_level_at_valence_band_top_eV": {"+3": -1.79, "+2": -0.41, "+1": 1.28, "0": 5.85, "-1": 10.22}, "formation_energy_with_fermi_level_in_mid_gap_eV": 3.88, "growth_for_these_energies": {"favours_the_defect": "most", "chemical_potentials_from_elements_at_0_K_eV": {"Ag": 0.0}, "in_equilibrium_with": ["elemental Ag"]}, "unpaired_electrons": {"+3": 0, "+2": 1, "+1": 0, "-1": 0}, "capture_of_a_carrier": {"charge_before": 2, "captures": "electron", "zero_phonon_line_eV": 3.53, "relaxation_energy_eV": 1.31, "mean_phonon_energy_meV": 56, "huang_rhys_factor": null, "classical_barrier_to_nonradiative_capture_eV": 0.94, "emission_peak_if_radiative_eV": 2.22, "emission_width_at_300_K_eV": 0.71}}, "bader_charges": {"method": "Bader's partition of r²SCAN's density in our DFT code, on VASP's structures and spins, in units of e. They are usually much smaller than formal charges.", "by_the_cell's_charge": {"+3": {"guest": 1.08, "nearest_neighbours": [{"element": "O", "count": 4, "mean_charge": -1.15, "in_the_perfect_crystal": -1.32}]}, "+2": {"guest": 0.83, "nearest_neighbours": [{"element": "O", "count": 4, "mean_charge": -1.23, "in_the_perfect_crystal": -1.32}]}, "+1": {"guest": 0.54, "nearest_neighbours": [{"element": "O", "count": 5, "mean_charge": -1.3, "in_the_perfect_crystal": -1.33}]}, "−1": {"guest": -0.17, "nearest_neighbours": [{"element": "Zr", "count": 1, "mean_charge": 2.55, "in_the_perfect_crystal": 2.69}, {"element": "O", "count": 4, "mean_charge": -1.33, "in_the_perfect_crystal": -1.34}]}}}, "second_code": {"method": "Our DFT code repeated the stable states in r²SCAN as single points on VASP's structures and spins, with its own PAW files and its own energies of the elements. It then searched each for a lower electronic state, with the spin free and the atoms held. The structures, the band edges, any change in a larger supercell and any hydrogen-like estimate are taken from the first calculation, so those aren't checked.", "levels_above_valence_band": {"(+3/+2)": {"VASP_eV": 1.39, "dft_eV": 1.41, "difference_as_percent_of_the_gap": 0.4}, "(+2/+1)": {"VASP_eV": 1.68, "dft_eV": 1.69, "difference_as_percent_of_the_gap": 0.2}, "(+1/−1)": {"VASP_eV": 4.47, "dft_eV": 4.49, "difference_as_percent_of_the_gap": 0.3}}, "formation_energy_from_the_elements_in_mid_gap": {"VASP_eV": 3.95, "dft_eV": 3.88, "difference_as_percent": -1.7}, "search_by_charge": {"+3": "It found no state more than 0.05 eV lower.", "+2": "It found no state more than 0.05 eV lower.", "+1": "It found no state more than 0.05 eV lower.", "−1": "It found no state more than 0.05 eV lower."}}, "g0w0": {"method": "Our DFT code ran G₀W₀ from r²SCAN, without spin–orbit coupling, on the host's own cell, with a k-mesh of 3×3×3, and on the defect's closed shells, with the supercell's 72 sites and one k-point. A closed shell's quasiparticle gives the level with the atoms held, and our own code corrects that for the cell's size, taking its charge as a point. VASP's energy of the relaxation that follows is added where an electron leaves, and subtracted where one arrives. A level that takes several electrons at once is the mean of its steps. These levels weren't converged in the cell's size or checked against measurements, and a d or f level can depend strongly on the functional from which G₀W₀ starts.", "host's_gap_eV": 5.5, "levels": {"(+3/+2)": {"r²SCAN's_level_as_percent_of_HSE06's_gap": 27, "G₀W₀'s_level_above_its_valence_band_eV": 1.16, "as_percent_of_its_gap": 21, "steps": [{"from_charge": 3, "to_charge": 2, "G₀W₀'s_level_with_the_atoms_held_eV": 2.16, "r²SCAN's_relaxation_energy_eV": 1.0}]}, "(+2/+1)": {"r²SCAN's_level_as_percent_of_HSE06's_gap": 32, "G₀W₀'s_level_above_its_valence_band_eV": 1.45, "as_percent_of_its_gap": 26, "steps": [{"from_charge": 1, "to_charge": 2, "G₀W₀'s_level_with_the_atoms_held_eV": 0.29, "r²SCAN's_relaxation_energy_eV": 1.17, "change_in_a_larger_supercell_eV": -0.01}]}, "(+1/−1)": {"r²SCAN's_level_as_percent_of_HSE06's_gap": 86, "G₀W₀'s_level_above_its_valence_band_eV": 4.64, "as_percent_of_its_gap": 84, "steps": [{"from_charge": 1, "to_charge": 0, "G₀W₀'s_level_with_the_atoms_held_eV": 5.34, "r²SCAN's_relaxation_energy_eV": 0.53, "change_in_a_larger_supercell_eV": 0.03}, {"from_charge": -1, "to_charge": 0, "G₀W₀'s_level_with_the_atoms_held_eV": 3.26, "r²SCAN's_relaxation_energy_eV": 1.1, "change_in_a_larger_supercell_eV": 0.07}]}}}}, "HSE06": {"method": {"name": "HSE06 supercell at one k-point, with the atoms relaxed from where r²SCAN left them after a search in PBEsol, and corrected for its size, with r²SCAN's changes of energy in a larger supercell of 144 atoms", "program": "Our DFT code, after the semilocal runs in VASP 6.6.1, with our own scripts for the search, the relaxations and the size correction", "known_error": "As it's run here, against 9 measured levels of interstitials (all in Si or Ge), this method was 0.13 eV off on average, or 12% of the gap (28% at worst), where guessing mid-gap is 26% off. Any that it didn't find in the gap (2) count as at its edge. That missed our pass mark, since it lacked over a fifth of the levels. It gave no value for 1 more. As it's run here, against 33 measured levels of 4d and 5d metals on a site (21 in Si or Ge), this method was 0.12 eV off on average, or 10% of the gap (32% at worst), and mostly too high, where guessing mid-gap is 26% off. Any that it didn't find in the gap (6) count as at its edge. That passed our mark. The tests of the method as it's run here weren't blind: the calculation, and our rules for which values count, were refined after results on those cases had been seen, though nothing was fitted to them."}, "values": {"host_band_gap_eV": 5.29, "stable_charges": [3, 2, 1, -1], "further_charges_may_be_stable": true, "transition_levels": [{"charges": "+3/+2", "above_valence_band_eV": 1.28, "below_conduction_band_eV": 4.01}, {"charges": "+2/+1", "above_valence_band_eV": 1.59, "below_conduction_band_eV": 3.7}, {"charges": "+1/-1", "above_valence_band_eV": 4.63, "below_conduction_band_eV": 0.65}], "capture_of_a_carrier": {"charge_before": 2, "captures": "electron", "zero_phonon_line_eV": 3.7, "relaxation_energy_eV": 1.45, "mean_phonon_energy_meV": 60, "huang_rhys_factor": null, "classical_barrier_to_nonradiative_capture_eV": 0.88, "emission_peak_if_radiative_eV": 2.25, "emission_width_at_300_K_eV": 0.77}}}, "DD-RSH-CAM": {"method": {"name": "DD-RSH-CAM supercell at one k-point, with the atoms relaxed from where r²SCAN left them after a search in PBEsol, and corrected for its size, with r²SCAN's changes of energy in a larger supercell of 144 atoms", "program": "Our DFT code, after the semilocal runs in VASP 6.6.1, with our own scripts for the search, the relaxations and the size correction", "known_error": "As it's run here, against 9 measured levels of interstitials (all in Si or Ge), this method was 0.23 eV off on average, or 20% of the gap (54% at worst), and mostly too high, where guessing mid-gap is 26% off. Any that it didn't find in the gap (2) count as at its edge. That missed our pass mark, since it lacked over a fifth of the levels. It gave no value for 1 more. As it's run here, against 31 measured levels of 4d and 5d metals on a site (21 in Si or Ge), this method was 0.17 eV off on average, or 13% of the gap (32% at worst), and mostly too high, where guessing mid-gap is 25% off. Any that it didn't find in the gap (6) count as at its edge. That passed our mark. It gave no value for 2 more. The tests of the method as it's run here weren't blind: the calculation, and our rules for which values count, were refined after results on those cases had been seen, though nothing was fitted to them."}, "values": {"host_band_gap_eV": 6.33, "stable_charges": [3, 2, 1, -1], "further_charges_may_be_stable": true, "transition_levels": [{"charges": "+3/+2", "above_valence_band_eV": 1.74, "below_conduction_band_eV": 4.59}, {"charges": "+2/+1", "above_valence_band_eV": 2.18, "below_conduction_band_eV": 4.15}, {"charges": "+1/-1", "above_valence_band_eV": 5.38, "below_conduction_band_eV": 0.95}], "capture_of_a_carrier": {"charge_before": 2, "captures": "electron", "zero_phonon_line_eV": 4.15, "relaxation_energy_eV": 1.53, "mean_phonon_energy_meV": 63, "huang_rhys_factor": null, "classical_barrier_to_nonradiative_capture_eV": 1.12, "emission_peak_if_radiative_eV": 2.62, "emission_width_at_300_K_eV": 0.8}}}}, "agreement": "The functionals r²SCAN, HSE06 and DD-RSH-CAM agree that this defect can turn positive (a donor level) or negative (an acceptor level), and that it is stable at a charge of +3, +2, +1 and −1. A level counts here however deep it is, and needn't dope the crystal. Further charges may be stable in each. Of the levels that can be compared, (+2/+1) differs most: r²SCAN, HSE06 and DD-RSH-CAM put it 32%, 30% and 34% of the way up their gaps, and differ by 4% of the gap. These results aren't independent: the hybrids start from r²SCAN's structures and spins, or from each other's, and try no other charge, and r²SCAN takes HSE06's band edges.", "formation_energy_from_the_elements_in_mid_gap": {"about": "The guest comes from its element at 0 K, and any atom that it replaces returns to its own, so no compound limits their chemical potentials. The Fermi level is in the middle of HSE06's gap, and each method has its own lowest charge there. The elements have r²SCAN's structures and magnetic orders in each method, but for weak moments and moves worth under 0.05 eV, and any change that r²SCAN found in a larger supercell is added in each. Unless it's noted otherwise, the r²SCAN and rev-vdW-DF2 values are VASP's, shifted by our DFT code's difference from it on single points in r²SCAN. The HSE06 value comes from the same code and supercells as its levels, with no dispersion forces. The rev-vdW-DF2 value comes from single points in VASP on r²SCAN's structures and spins, at each charge within 0.5 eV of the lowest in r²SCAN. HSE06's and rev-vdW-DF2's formation energies haven't been checked against measurements.", "r²SCAN": {"program": "VASP, shifted towards our DFT code", "charge": 1, "energy_eV": 3.88}, "HSE06": {"program": "our DFT code", "charge": 1, "energy_eV": 3.99, "by_charge_with_fermi_level_at_valence_band_top_eV": {"+3": -1.53, "+2": -0.24, "+1": 1.34, "−1": 10.61}}, "rev-vdW-DF2": {"program": "VASP, shifted towards our DFT code", "charge": 1, "energy_eV": 3.8}, "agreement": {"on_the_sign": "they agree", "spread_eV": 0.19, "spread_as_percent_of_the_mean_size": 5}}, "explaining_quantities": {"about": "These are for the first supercell, and the charges that came out stable, except those whose energy is only an estimate. Each functional relaxes from the last one's structure, and stops once it's predicted to gain under 8 meV more (16 in r²SCAN, after its first step), so distances may be a few hundredths of an Å off its own minimum, or still the last one's. One k-point can split bonds that should be equal, by as much as 6% for a soft centre in a narrow gap, and so a splitting of that size doesn't show a real distortion. A guest's move off its site may be false too. Orbitals are Kohn–Sham ones at the supercell's one k-point, which misses the band edges, and count from that functional's own valence-band top with no correction for the cell's charge, so they aren't transition levels. The nearest atoms needn't all be bonded.", "host_band_edges_on_r²SCAN's_structure_with_the_mean_potentials_aligned": {"r²SCAN": {"valence_band_top_eV": 0.0, "conduction_band_bottom_eV": 4.15}, "HSE06": {"valence_band_top_eV": -0.7, "conduction_band_bottom_eV": 4.51}}, "host_static_permittivity_in_r²SCAN_principal_values": [16.5, 21.0, 22.8], "r²SCAN": {"moments_and_shares": "within VASP's atomic spheres", "by_charge": {"+3": {"no_atom_moved_in_this_functional": true, "nearest_atoms_Å": {"O": [1.97, 1.97, 1.98, 1.98]}, "largest_move_of_a_host_atom_Å": 0.37, "the_cell's_moment_μB": 0, "highest_filled_orbital": {"eV": -0.14, "percent_on_the_guest": 0}, "lowest_empty_orbital": {"eV": 1.38, "percent_on_the_guest": 41}}, "+2": {"no_atom_moved_in_this_functional": true, "nearest_atoms_Å": {"O": [2.08, 2.08, 2.09, 2.09]}, "largest_move_of_a_host_atom_Å": 0.33, "the_cell's_moment_μB": 1, "moment_on_the_guest_μB": 0.37, "highest_filled_orbital": {"eV": 0.83, "percent_on_the_guest": 39}, "lowest_empty_orbital": {"eV": 1.77, "percent_on_the_guest": 45}}, "+1": {"no_atom_moved_in_this_functional": true, "nearest_atoms_Å": {"O": [2.12, 2.15, 2.19, 2.42, 2.44], "Zr": [2.6]}, "largest_move_of_a_host_atom_Å": 0.36, "the_cell's_moment_μB": 0, "highest_filled_orbital": {"eV": 0.62, "percent_on_the_guest": 38}, "lowest_empty_orbital": {"eV": 4.18, "percent_on_the_guest": 7}}, "-1": {"nearest_atoms_Å": {"O": [2.14, 2.35, 2.51, 2.58], "Zr": [2.6, 2.65]}, "largest_move_of_a_host_atom_Å": 0.9, "the_cell's_moment_μB": 0, "highest_filled_orbital": {"eV": 2.82, "percent_on_the_guest": 26}, "lowest_empty_orbital": {"eV": 4.25, "percent_on_the_guest": 3}}}}, "HSE06": {"moments_and_shares": "Hirshfeld's and Voronoi's, in our DFT code", "by_charge": {"+3": {"nearest_atoms_Å": {"O": [1.95, 1.95, 1.95, 1.95]}, "largest_move_of_a_host_atom_Å": 0.38, "the_cell's_moment_μB": 0, "highest_filled_orbital": {"eV": -0.15, "percent_on_the_guest": 0}, "lowest_empty_orbital": {"eV": 2.73, "percent_on_the_guest": 36}}, "+2": {"nearest_atoms_Å": {"O": [2.07, 2.07, 2.07, 2.08]}, "largest_move_of_a_host_atom_Å": 0.34, "the_cell's_moment_μB": 1, "moment_on_the_guest_μB": 0.4, "highest_filled_orbital": {"eV": 0.82, "percent_on_the_guest": 30}, "lowest_empty_orbital": {"eV": 3.06, "percent_on_the_guest": 40}}, "+1": {"nearest_atoms_Å": {"O": [2.13, 2.14, 2.2, 2.42, 2.43], "Zr": [2.59]}, "largest_move_of_a_host_atom_Å": 0.35, "the_cell's_moment_μB": 0, "highest_filled_orbital": {"eV": 0.69, "percent_on_the_guest": 30}, "lowest_empty_orbital": {"eV": 5.34, "percent_on_the_guest": 6}}, "-1": {"nearest_atoms_Å": {"O": [2.12, 2.34, 2.5, 2.59], "Zr": [2.62, 2.64]}, "largest_move_of_a_host_atom_Å": 0.87, "the_cell's_moment_μB": 0, "highest_filled_orbital": {"eV": 3.32, "percent_on_the_guest": 25}, "lowest_empty_orbital": {"eV": 5.36, "percent_on_the_guest": 4}}}}, "DD-RSH-CAM": {"moments_and_shares": "Hirshfeld's and Voronoi's, in our DFT code", "by_charge": {"+3": {"nearest_atoms_Å": {"O": [1.94, 1.94, 1.95, 1.95]}, "largest_move_of_a_host_atom_Å": 0.38, "the_cell's_moment_μB": 0, "highest_filled_orbital": {"eV": -0.15, "percent_on_the_guest": 0}, "lowest_empty_orbital": {"eV": 3.83, "percent_on_the_guest": 37}}, "+2": {"nearest_atoms_Å": {"O": [2.05, 2.05, 2.07, 2.07]}, "largest_move_of_a_host_atom_Å": 0.34, "the_cell's_moment_μB": 1, "moment_on_the_guest_μB": 0.42, "highest_filled_orbital": {"eV": 0.65, "percent_on_the_guest": 26}, "lowest_empty_orbital": {"eV": 4.33, "percent_on_the_guest": 42}}, "+1": {"nearest_atoms_Å": {"O": [2.14, 2.14, 2.22, 2.36, 2.47, 2.65], "Zr": [2.57]}, "largest_move_of_a_host_atom_Å": 0.36, "the_cell's_moment_μB": 0, "highest_filled_orbital": {"eV": 0.6, "percent_on_the_guest": 27}, "lowest_empty_orbital": {"eV": 6.35, "percent_on_the_guest": 6}}, "-1": {"nearest_atoms_Å": {"O": [2.13, 2.34, 2.49, 2.59], "Zr": [2.63, 2.64]}, "largest_move_of_a_host_atom_Å": 0.83, "the_cell's_moment_μB": 0, "highest_filled_orbital": {"eV": 3.74, "percent_on_the_guest": 26}, "lowest_empty_orbital": {"eV": 6.38, "percent_on_the_guest": 5}}}}}, "structure": {"host": {"relaxed_in": "r²SCAN", "relaxed_by": "our DFT code", "cell": {"a": 5.153, "b": 5.225, "c": 5.33, "beta": 99.41}, "sites": [["Zr", "4e", 0.2239, 0.0421, 0.2903], ["O", "4e", 0.0504, 0.7427, 0.5221], ["O", "4e", 0.4311, 0.167, 0.6554]], "starting_structure": "a measured one from the Crystallography Open Database"}, "defect_in_r²SCAN": {"supercell_vectors_Å": [[6.014, -5.225, -5.27], [6.014, 5.225, -5.27], [3.43, 0.0, 10.51]], "the_16_nearest_atoms_from_the_guest_by_charge_Å": {"+3": [["O", 0.04, 0.9, -1.76], ["O", -0.04, -0.9, 1.76], ["O", 0.53, -1.7, -0.87], ["O", -0.52, 1.7, 0.87], ["Zr", -1.99, 0.2, 1.72], ["Zr", 2.0, -0.2, -1.72], ["O", -2.37, -1.25, 0.15], ["O", 2.37, 1.26, -0.15], ["Zr", 1.34, -2.5, 1.12], ["Zr", -1.33, 2.5, -1.11], ["O", -2.84, 1.28, -0.05], ["O", 2.84, -1.28, 0.06], ["Zr", -1.32, -2.85, -1.12], ["Zr", 1.32, 2.85, 1.12], ["O", -1.87, -1.32, -2.49], ["O", 1.88, 1.33, 2.49]], "+2": [["O", 0.05, 0.95, -1.85], ["O", -0.05, -0.94, 1.85], ["O", 0.58, -1.79, -0.92], ["O", -0.57, 1.79, 0.92], ["Zr", -1.94, 0.21, 1.73], ["Zr", 1.94, -0.2, -1.72], ["O", -2.36, -1.26, 0.16], ["O", 2.36, 1.26, -0.16], ["Zr", 1.31, -2.47, 1.11], ["Zr", -1.31, 2.47, -1.1], ["O", -2.84, 1.27, -0.06], ["O", 2.85, -1.27, 0.06], ["Zr", -1.28, -2.84, -1.13], ["Zr", 1.28, 2.85, 1.13], ["O", -1.87, -1.32, -2.49], ["O", 1.87, 1.32, 2.49]], "+1": [["O", -0.63, -1.37, 1.49], ["O", -1.23, 1.68, 0.53], ["O", 1.86, 0.97, -0.62], ["O", -0.53, 0.6, -2.28], ["O", 0.01, -2.05, -1.34], ["Zr", 1.28, -0.55, -2.19], ["Zr", -2.39, -0.11, 1.18], ["O", 1.35, 1.07, 2.03], ["Zr", 0.71, 2.64, 0.7], ["O", 2.35, -1.58, -0.42], ["Zr", 0.76, -2.74, 0.62], ["Zr", 2.98, -0.08, 1.04], ["Zr", -1.79, 2.13, -1.57], ["O", -2.88, -1.56, -0.32], ["O", 1.84, -1.62, 2.24], ["Zr", 0.28, -0.53, 3.3]], "-1": [["O", 1.29, 1.68, -0.21], ["O", -1.88, 1.04, 0.95], ["O", -1.33, 1.14, -1.79], ["O", 0.98, -1.83, -1.54], ["Zr", 2.42, -0.21, -0.91], ["Zr", -1.14, -0.57, 2.33], ["O", 0.64, 0.57, 2.53], ["Zr", -0.57, -2.64, -0.32], ["Zr", -0.66, 2.66, -0.4], ["O", 0.04, -2.22, 1.72], ["Zr", -2.86, -0.1, -0.73], ["O", -2.39, -1.63, 0.71], ["Zr", -0.18, -0.6, -2.99], ["O", 1.51, 0.53, -2.66], ["O", -1.77, -1.62, -2.01], ["Zr", 1.88, 2.09, 1.82]]}}}, "notes": {"on all the methods": ["Charges from +3 to −1 were calculated, in a supercell of 72 atoms whose images lie 9.6 Å apart. There, at one mean-value k-point, away from Γ, VASP relaxed 68 defect structures with PBEsol, and then, with r²SCAN, the best at each charge that the defect held. A relaxation stops, often at its first step in the second functional, once it is predicted to gain under 4 meV more in the first or 8 meV in the second (16 after its first step), and that gain is counted. One that runs out of steps may have up to 50 meV left. The size correction (after Kumagai and Oba) uses a static permittivity of 17 to 23 by axis. Of the structures in PBEsol, 36 began from random places, at charges of +3, +2, +1, 0 and −1. Where PBEsol left other forms near the best there, the lowest few were relaxed in r²SCAN too. Last, seven in PBEsol began from the best structure of a nearby charge. That stage found no clearly lower state that is counted.", "No charge more positive than +3 was calculated, though it may reach one, so a level may be missing, and the formation energy too high.", "Only its likeliest places and some random ones were calculated, so a lower one may have been missed.", "A guest that takes a host atom's site, and leaves that atom between the others, can count as this defect too, but the search often misses such forms. The values aren't compared with those of the two as separate defects, which may cost less.", "Only the nearest neighbours are listed, so longer bonds may be left out.", "Every value leaves out spin–orbit coupling, which in r²SCAN hardly changes the host's gap.", "The host was relaxed with its symmetry kept. On a coarser k-mesh that both codes took, VASP's gap with the supercell's PAW files differs from our DFT code's in HSE06 by +0.003 eV (+0.1%), and in DD-RSH-CAM by +0.014 eV (+0.2%).", "DD-RSH-CAM's share of exact exchange comes from the electronic permittivity in r²SCAN, and wasn't made self-consistent. Fitted to the screening in the random-phase approximation on r²SCAN's bands, its inverse range is 1.47 Å⁻¹.", "The search can still miss a lower structure. In 91 settled defects of a random sample, twelve further random starting structures at each charge that they held lowered the least energy at some Fermi level by over 0.1 eV in 11, in r²SCAN's first supercell. The median of those falls was 0.4 eV (17% of the gap), and the largest 1.9 eV. Counting unstable charges too, 27 of 424 states fell by over 0.1 eV. This record's values include no such further random structures.", "To scale any error here, 0.1 eV is 1.9% of this crystal's gap in HSE06. The tests and other runs of ours that the methods' notes cite mostly used earlier builds of the programs."], "on r²SCAN": ["Aligned by the mean electrostatic potential, HSE06's valence-band top lies 0.70 eV below r²SCAN's, and its conduction-band bottom 0.36 eV above r²SCAN's, whose gap is 4.15 eV with the supercell's settings. Unless it is said below, a deep level stays put while those edges move, so its depth changes by that edge's shift.", "With r²SCAN, VASP also relaxed the states that are stable or nearly so in a larger supercell, of 144 atoms whose images lie 12.5 Å apart, and corrected them likewise. That changed their energies by −0.01 eV at +3, −0.01 eV at +2, −0.01 eV at +1, +0.02 eV at 0 and +0.09 eV at −1. The results include those changes, while the structures and the relaxation that follows a capture are the first cell's. Any other charge takes the change of the nearest one that was repeated. Counting from the valence-band top, the first cell alone gave (+3/+2) at 1.38 eV; (+2/+1) at 1.69 eV; (+1/−1) at 4.42 eV.", "The level (+1/−1) takes more than one electron at once, but there the charge 0 lies 0.10 eV higher, so near that a negative U isn't shown.", "At a charge of +1, it has 5 O at 2.12 to 2.44 Å. At a charge of +2, with one unpaired electron and 36% of the atoms' spin on one Ag, it has 4 O at 2.09 Å. At a charge of +3, it has 4 O at 1.98 Å. At a charge of −1, it has 4 O at 2.14 to 2.58 Å and 1 Zr at 2.60 Å, and one O atom has moved 0.9 Å away from it.", "At a charge of +2 the defect can capture an electron from the conduction-band bottom, which frees 3.53 eV. The atoms then move, by 8.3 amu^½ Å in mass-weighted distance, and give 1.31 eV to phonons, so the emission peaks at 2.22 eV. Of that relaxation, 0.31 eV is the correction for the cell's size, mostly for the ions' polarisation beyond it. The motion and its forces are only those within the cell. By the forces that set off that motion, the phonons' mean energy is 56 meV. That makes the band 0.63 eV wide at half its height in the cold, and 0.71 eV at 300 K. The two states' parabolas cross 0.94 eV up, which is the classical barrier to capture without light. Any error in HSE06's gap passes into these energies. Stiff modes rule the phonons' mean energy, and far softer ones the atoms' motion, so that Huang–Rhys factor can't be trusted. This isn't the light of a transition within Ag's own d or f shells, which wasn't calculated. In our tests of an earlier version of this method in GaN, emission peaks were 0.15 to 0.9 eV too low, or 4 to 26% of its gap.", "Where Ag has a partly filled d or f shell, its levels are less sure, since r²SCAN misplaces such a shell.", "With the Fermi level less than 0.60 eV above the valence-band top its energy is below zero, so it would form until it had pushed the Fermi level back.", "The size correction reaches 1.6 eV in the first supercell, so the energy at a charge of +3 is less sure. HSE06 often makes so wide a gap too narrow, by a few tenths of an eV or, in the widest, by over 2 eV, so levels may lie further from one edge or both than is given, and one just inside the true gap may be missed. The edges' error also passes into the formation energies of charged states, and of those with a shallow or localised carrier.", "The chemical potentials rest on energies at 0 K in r²SCAN, by our DFT code, of the elements, the host and any competing phases, each relaxed within its symmetry and searched for lower magnetic states in small cells. Those phases were picked from lists of known and predicted crystals by earlier calculations and learned potentials' estimates, so one may have been missed. Unmeasured cells that seem to be only the host with a little of the guest weren't counted."], "on HSE06": ["Our DFT code then relaxed the perfect cell and five of the defect's structures in HSE06, on the same lattice. The perfect cell's atoms moved by up to 0.01 Å, which gained 0.04 eV, and the defect's structures were given the same moves beforehand. The valence-band top and the gap of 5.29 eV are HSE06's by our DFT code for the crystal's own cell, whose atoms were relaxed likewise, but on a k-mesh and with its symmetry kept. That widened the gap by 0.08 eV.", "At each structure's end our DFT code searched for a lower electronic state, with the net spin free. The atoms were held in that search, so it can miss a state that is lower only once they have moved. For the states that count it found none more than 0.03 eV lower.", "With r²SCAN, VASP also relaxed the states that are stable or nearly so in a larger supercell, of 144 atoms whose images lie 12.5 Å apart, and corrected them likewise. That changed their energies by −0.01 eV at +3, −0.01 eV at +2, −0.01 eV at +1, +0.02 eV at 0 and +0.09 eV at −1. HSE06 wasn't run in that cell, and its energies at those charges are given the same changes. Any other charge takes the change of the nearest one that was repeated.", "As the Fermi level rises through the gap, the defect's charge goes from +3 to +2, then +1, then −1. (+3/+2) lies 1.28 eV above the valence-band top and 4.01 eV below the conduction-band bottom. (+2/+1) lies 1.59 eV above the valence-band top and 3.70 eV below the conduction-band bottom. (+1/−1) lies 4.63 eV above the valence-band top and 0.65 eV below the conduction-band bottom. It takes more than one electron at once (negative U), and there the charge 0 lies 0.10 eV higher.", "Counting from the valence-band top, the study from r²SCAN's energies, in HSE06's gap of 5.21 eV on r²SCAN's structure, has (+3/+2) at 1.39 eV; (+2/+1) at 1.68 eV; (+1/−1) at 4.47 eV.", "At a charge of +1, it has 5 O at 2.13 to 2.43 Å and 1 Zr at 2.59 Å. At a charge of +2, with one unpaired electron and 38% of the atoms' spin on one Ag, it has 4 O at 2.07 Å. At a charge of +3, it has 4 O at 1.95 Å. At a charge of −1, it has 3 O at 2.12 to 2.50 Å, and one O atom has moved 0.9 Å away from it.", "The defect's own relaxation in HSE06 gained 0.04 eV at +3, 0.02 eV at +2, 0.02 eV at +1, 0.01 eV at 0 and 0.02 eV at −1.", "At a charge of +2 the defect can capture an electron from the conduction-band bottom, which frees 3.70 eV. The atoms then move, by 8.3 amu^½ Å in mass-weighted distance, and give 1.45 eV to phonons, so the emission peaks at 2.25 eV. Of that relaxation, 0.32 eV is the correction for the cell's size, mostly for the ions' polarisation beyond it. The motion and its forces are only those within the cell. By the forces that set off that motion, the phonons' mean energy is 60 meV. That makes the band 0.69 eV wide at half its height in the cold, and 0.77 eV at 300 K. The two states' parabolas cross 0.88 eV up, which is the classical barrier to capture without light. Any error in HSE06's gap passes into these energies. Stiff modes rule the phonons' mean energy, and far softer ones the atoms' motion, so that Huang–Rhys factor can't be trusted. This isn't the light of a transition within Ag's own d or f shells, which wasn't calculated. This hybrid's light, as it's calculated here, wasn't checked against measurement.", "Where Ag has a partly filled d or f shell, its levels are less sure, since its starting structures and spins come from semilocal functionals, and a hybrid too can misplace such a shell.", "HSE06 often makes so wide a gap too narrow, by a few tenths of an eV or, in the widest, by over 2 eV, so levels may lie further from one edge or both than is given, and one just inside the true gap may be missed."], "on DD-RSH-CAM": ["Our DFT code then relaxed the perfect cell and five of the defect's structures in DD-RSH-CAM, on the same lattice. The perfect cell's atoms moved by up to 0.06 Å, which gained 0.17 eV, and the defect's structures were given the same moves beforehand. The valence-band top and the gap of 6.33 eV are DD-RSH-CAM's by our DFT code for the crystal's own cell, whose atoms were relaxed likewise, but on a k-mesh and with its symmetry kept. That widened the gap by 0.17 eV. DD-RSH-CAM's share of exact exchange falls from 100% at short range to 21% at long range, which is the inverse of the crystal's electronic permittivity, and is half way between at 0.3 Å. Where a band edge is made of d levels whose shell isn't full, DD-RSH-CAM's gap can be far too wide: by 1 to 3 eV in the monoxides from MnO to NiO (Liu et al., 2020, J. Phys.: Condens. Matter 32, 015502). In our tests it is 0.7 eV too wide in TiO₂, whose shell is empty, and in LiCoO₂, whose cobalt has no moment, it is 6.5 eV where HSE06 gives 4.2.", "At each structure's end our DFT code searched for a lower electronic state, with the net spin free. The atoms were held in that search, so it can miss a state that is lower only once they have moved. For the states that count it found none more than 0.03 eV lower.", "With r²SCAN, VASP also relaxed the states that are stable or nearly so in a larger supercell, of 144 atoms whose images lie 12.5 Å apart, and corrected them likewise. That changed their energies by −0.01 eV at +3, −0.01 eV at +2, −0.01 eV at +1, +0.02 eV at 0 and +0.09 eV at −1. DD-RSH-CAM wasn't run in that cell, and its energies at those charges are given the same changes. Any other charge takes the change of the nearest one that was repeated.", "As the Fermi level rises through the gap, the defect's charge goes from +3 to +2, then +1, then −1. (+3/+2) lies 1.74 eV above the valence-band top and 4.59 eV below the conduction-band bottom. (+2/+1) lies 2.18 eV above the valence-band top and 4.15 eV below the conduction-band bottom. (+1/−1) lies 5.38 eV above the valence-band top and 0.95 eV below the conduction-band bottom. It takes more than one electron at once, but there the charge 0 lies 0.09 eV higher, so near that a negative U isn't shown.", "Counting from the valence-band top, the study from r²SCAN's energies, in HSE06's gap of 5.2 eV, has (+3/+2) at 1.39 eV; (+2/+1) at 1.68 eV; (+1/−1) at 4.47 eV. That puts (+3/+2) 3.82 eV, (+2/+1) 3.53 eV and (+1/−1) 0.73 eV below HSE06's conduction-band bottom.", "At a charge of +1, it has 5 O at 2.14 to 2.47 Å and 1 Zr at 2.57 Å. At a charge of +2, with one unpaired electron and 37% of the atoms' spin on one Ag, it has 4 O at 2.06 Å. At a charge of +3, it has 4 O at 1.94 Å. At a charge of −1, it has 3 O at 2.13 to 2.49 Å, and one O atom has moved 0.8 Å away from it.", "The defect's own relaxation in DD-RSH-CAM gained 0.15 eV at +3, 0.08 eV at +2, 0.05 eV at +1, 0.04 eV at 0 and 0.08 eV at −1.", "At a charge of +2 the defect can capture an electron from the conduction-band bottom, which frees 4.15 eV. The atoms then move, by 8.4 amu^½ Å in mass-weighted distance, and give 1.53 eV to phonons, so the emission peaks at 2.62 eV. Of that relaxation, 0.32 eV is the correction for the cell's size, mostly for the ions' polarisation beyond it. The motion and its forces are only those within the cell. By the forces that set off that motion, the phonons' mean energy is 63 meV. That makes the band 0.73 eV wide at half its height in the cold, and 0.80 eV at 300 K. The two states' parabolas cross 1.1 eV up, which is the classical barrier to capture without light. Any error in DD-RSH-CAM's gap passes into these energies. Stiff modes rule the phonons' mean energy, and far softer ones the atoms' motion, so that Huang–Rhys factor can't be trusted. This isn't the light of a transition within Ag's own d or f shells, which wasn't calculated. This hybrid's light, as it's calculated here, wasn't checked against measurement.", "Where Ag has a partly filled d or f shell, its levels are less sure, since its starting structures and spins come from semilocal functionals, and a hybrid too can misplace such a shell."]}, "run_times": ["HSE06 single point, with a search for lower states, in our DFT code (72 atoms): 295 s on 8 vCPUs (AMD EPYC).", "HSE06 relaxation, with a search for lower states, in our DFT code, 2 runs (72 to 73 atoms): 188 to 379 s each on 8 vCPUs (AMD EPYC).", "HSE06 band edges of the host in our DFT code (12 atoms): 12 s on 16 vCPUs (AMD EPYC).", "HSE06 relaxation of the host's own cell in our DFT code (12 atoms): 41 s on 8 vCPUs (AMD EPYC).", "HSE06 band edges of the host in our DFT code (12 atoms): 31 s on 8 vCPUs (Intel Xeon).", "HSE06 relaxation, with a search for lower states, in our DFT code, 5 runs (73 atoms): 19 to 36 s each on one H200.", "DD-RSH-CAM single point, with a search for lower states, in our DFT code (72 atoms): 439 s on 8 vCPUs (AMD EPYC).", "DD-RSH-CAM relaxation, with a search for lower states, in our DFT code, 2 runs (72 to 73 atoms): 479 to 990 s each on 8 vCPUs (AMD EPYC, Intel Xeon).", "DD-RSH-CAM band edges of the host in our DFT code (12 atoms): 20 s on 16 vCPUs (AMD EPYC).", "DD-RSH-CAM relaxation of the host's own cell in our DFT code (12 atoms): 230 s on 8 vCPUs (Intel Xeon).", "DD-RSH-CAM band edges of the host in our DFT code (12 atoms): 51 s on 8 vCPUs (AMD EPYC).", "DD-RSH-CAM relaxation, with a search for lower states, in our DFT code, 5 runs (73 atoms): 26 to 42 s each on one H200.", "HSE06 single point, with a search for lower states, in our DFT code (73 atoms): 10 s on one H200.", "DD-RSH-CAM single point, with a search for lower states, in our DFT code (73 atoms): 12 s on one H200.", "HSE06 single point of a reference in our DFT code (1 atoms): 16 s on 8 vCPUs (AMD EPYC).", "r²SCAN single point, with a search for lower states, in our DFT code, 5 runs (72 to 73 atoms): 36 to 48 s each on 8 vCPUs (AMD EPYC).", "r²SCAN single point of a reference in our DFT code (1 atoms): 4 s on 8 vCPUs (AMD EPYC).", "G₀W₀ of the host in our DFT code (12 atoms): 22 s on 16 vCPUs (AMD EPYC).", "G₀W₀ of a doped supercell in our DFT code, 3 runs (73 atoms): 56 to 60 s each on 16 vCPUs (Intel Xeon)."]}